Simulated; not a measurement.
{"formula": "Sr2Au3In6", "space_group": "P-62m", "property": "optical response and colour of a metal", "method": {"name": "r²SCAN", "program": "dft", "known_error": "In our tests on 21 metals, its reflectance near 633 nm missed the measured one by 4 percentage points in the median, but by 19 to 28 in copper, TiN and AuAl₂, and in an earlier test by 38 in VN."}, "notes": ["The spectrum is that of independent particles, without local fields or spin–orbit coupling. The free electrons' damping isn't calculated, but taken as 0.1 eV. The transitions between bands are smeared by 0.1 eV, and their lifetimes, which would smooth peaks and dips, are left out.", "A reflectance is a flat surface's at normal incidence, and the colour is that of its mirror reflection in daylight. They and ε are means over polarisations. The film is free-standing and has that mean ε, and the sunlight is AM1.5G. The sphere is far smaller than the wavelength, and a value for a range is a mean over photon energy. The dip is the lowest clear local minimum from 390 to 750 nm, and its place is only rough.", "r²SCAN puts the filled d bands of Au too high, so any transitions from them begin too low, in a true metal by some tenths of an eV.", "The lowest plasmon is taken as the first energy at which ε₁ rises through zero with an ε₂ under 2, or under 5 if that zero is sharp. The strongest peak of energy loss can lie far higher. Over 8 eV ε₁ often grazes zero, so the plasmon can be many eV wide, and another zero could have counted. Its energy hasn't been tested against measurement."], "values": {"unscreened_plasma_energy_of_free_electrons_eV": 3.81, "least_unscreened_plasma_energy_over_polarisations_eV": 3.15, "polarisation_of_plasmon_and_onset": "along c", "lowest_plasmon_eV": 10.92, "interband_onset_eV": null, "reflectance_percent": {"450 nm": 58, "550 nm": 59, "633 nm": 61, "650 nm": 62}, "permittivity_at_633_nm": {"ε1": -6.4, "ε2": 20}, "dip_in_reflectance": {"wavelength_nm": 440, "reflectance_percent": 58}, "interband_ε2": {"0.5 eV": 63, "0.75 eV": 72, "1 eV": 51, "1.25 eV": 35, "1.5 eV": 20, "2 eV": 19, "3 eV": 13, "5 eV": 3.7}, "plasmonic_quality_−ε1/ε2_at_633_nm": 0.32, "colour_CIELAB": {"L*": 81, "a*": 0, "b*": 1, "C*": 1}, "sunlight_absorbed_by_an_opaque_piece_percent": 35, "daylight_through_a_10_nm_film_percent": 23, "width_of_hyperbolic_range_eV": 0.0, "absorption_of_a_small_sphere_in_water_um2_per_um3": {"400 to 700 nm": 16, "700 to 1350 nm": 4.7}, "mean_interband_ε2_from_800_to_2500_nm": 48}, "structure": {"cell": {"a": 8.511, "c": 4.555}, "sites": [["Sr", "2c", "1/3", "2/3", 0], ["Au", "3g", 0.3777, 0, 0.5], ["In", "3f", 0.2001, 0, 0], ["In", "3g", 0.6959, 0, 0.5]], "relaxed_in": "r²SCAN", "starting_structure": "a calculated one from the Alexandria database"}, "ground_state": {"method": "r²SCAN", "program": "dft", "energy_above_hull_meV_per_atom": 15, "magnetic_order": "none"}, "notes_on_the_results": {"notes": ["The free electrons' plasma energy is 3.81 eV (3.2 across c and 4.9 along c). The plasmon is given for light polarised along c, where the crystal conducts best. That polarisation's ε₁ first rises through zero at 0.63 eV, but with an ε₂ of 75 that is too damped to count as a plasmon. The lowest zero that is sharp, or has little loss, is the plasmon at 10.92 eV.", "For light polarised along c, the ε₂ of the transitions between bands is already over 1 at 0.3 eV, the lowest energy that is looked at, so no onset is given. A clear window, in which it stays under 1 just above the plasmon, is looked for only where the plasmon lies under 5 eV.", "The absorption of a small sphere of it in water has no strong, clear peak between 0.5 and 5 eV, but rises to 136 μm² per μm³ by 5 eV. The sphere's plasmon needs ε₁ near −3.5 and a small ε₂.", "From 1.66 eV to 1.80 eV, ε₁ is negative for one polarisation and positive for another, and that is the widest of several such stretches. But to count as hyperbolic it has to be larger in size than ε₂ in both, and no such range is 0.05 eV wide. Within that stretch it comes nearest at 1.72 eV, where ε is 2.0 + 22i across c and −14 + 16i along c."]}, "run_times": {"this_property": ["r²SCAN single point with independent-particle optics (11 atoms, 250 k-points, 168 bands, k·p interpolation between the k-points): 1.8 min on 4 vCPUs (AMD EPYC)."]}}